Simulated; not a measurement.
{"formula": "K2La(NO3)5·2H2O", "space_group": "Fdd2", "property": "relaxed structure and formation energy", "method": {"name": "r²SCAN", "program": "dft", "known_error": "On oxides and halides in our tests, it missed measured formation enthalpies by 0.07 eV per atom and volumes by 1% on average. Its competing phases and elements may have used any of our builds. Put on one zero, their energies agreed within 0.13 meV per atom in nine of ten, but about one magnetic run in fifty ended in another state."}, "notes": ["A learned potential took the relaxation's first steps, and DFT finished it. No distortion of lower symmetry was looked for, except any that an order of spins or orbitals brings, so the crystal may be unstable against one.", "The hull is built from a list of measured and predicted phases of these elements, in the same method. Most of those were relaxed by a learned potential and then loosely by DFT, which in a few left the potential's cell as it was.", "A label such as N1 counts that element's sites, in the structure's order.", "Our list of phases has no other structure of this formula, so none was compared.", "The gap in r²SCAN is typically 20 to 30% too narrow, by our tests."], "structure": {"cell": {"a": 11.292, "b": 21.328, "c": 12.326}, "sites": [["K", "16b", 0.057, 0.1022, 0], ["La", "8a", 0, 0, 0.5161], ["N", "8a", 0, 0, 0.7704], ["N", "16b", 0.0131, 0.2403, 0.3268], ["N", "16b", 0.0582, 0.0748, 0.3065], ["H", "16b", 0.0335, 0.3527, 0.9742], ["H", "16b", 0.067, 0.1418, 0.556], ["O", "8a", 0, 0, 0.8704], ["O", "16b", 0.0101, 0.3761, 0.0386], ["O", "16b", 0.0264, 0.2111, 0.7801], ["O", "16b", 0.0417, 0.4546, 0.2173], ["O", "16b", 0.0468, 0.4386, 0.8353], ["O", "16b", 0.0634, 0.2996, 0.858], ["O", "16b", 0.078, 0.1026, 0.221], ["O", "16b", 0.1093, 0.3089, 0.6191], ["O", "16b", 0.119, 0.2321, 0.3412]], "relaxed_in": "r²SCAN", "before_relaxation": {"source": "a calculated one from the Materials Project", "space_group": "Fdd2", "cell": {"a": 11.45, "b": 21.824, "c": 12.471}, "sites": [["K", "16b", 0.0601, 0.1023, 0], ["La", "8a", 0, 0, 0.5206], ["N", "8a", 0, 0, 0.7735], ["N", "16b", 0.011, 0.2409, 0.3292], ["N", "16b", 0.0572, 0.0746, 0.309], ["H", "16b", 0.0365, 0.3534, 0.9778], ["H", "16b", 0.0666, 0.1411, 0.557], ["O", "8a", 0, 0, 0.8737], ["O", "16b", 0.0104, 0.377, 0.0409], ["O", "16b", 0.0298, 0.2114, 0.7818], ["O", "16b", 0.04, 0.4547, 0.2201], ["O", "16b", 0.0478, 0.4381, 0.8373], ["O", "16b", 0.0652, 0.2986, 0.8615], ["O", "16b", 0.0783, 0.1029, 0.2243], ["O", "16b", 0.111, 0.3076, 0.6211], ["O", "16b", 0.1168, 0.2333, 0.3432]]}}, "values": {"formation_energy_eV_per_atom": -1.076, "energy_above_hull_meV_per_atom": 0, "cohesive_energy_eV_per_atom": 4.08, "band_gap_eV": 4.12, "gap_is_direct": true, "least_direct_gap_eV": 4.12, "density_g_per_cm3": 2.52, "volume_Å3_per_atom": 12.8, "magnetic_order": "none", "dimensions_of_bonding": 3, "is_polar": true, "nearest_neighbours_Å": {"H–O": 0.97, "N–O": 1.22, "La–O": 2.62, "K–O": 2.73}, "neighbours": {"K": "10 O at 2.73 to 3.59 Å [1 more O at 3.85 Å]", "La": "12 O at 2.62 to 2.72 Å [distorted LaO₁₂ icosahedron]", "N1, N2 and N3": "3 O at 1.22 to 1.27 Å", "H1 and H2": "1 O at 0.97 to 0.98 Å, facing 1 O at 1.86 to 1.87 Å (O–H···O 171 to 172°)", "O1, O7 and O9": "1 N at 1.22 to 1.23 Å and 2 K at 2.73 to 3.00 Å", "O2": "2 H at 0.97 and 0.98 Å (103° apart), 1 La at 2.66 Å and 1 K at 3.36 Å", "O3": "1 N at 1.27 Å, 1 La at 2.66 Å and 2 K at 2.85 and 3.59 Å", "O4 and O8": "1 N at 1.26 Å, 1 La at 2.70 to 2.72 Å and 1 K at 2.80 to 3.05 Å", "O5 and O6": "1 N at 1.27 Å and 1 La at 2.62 to 2.64 Å"}, "shortest_distances_of_other_pairs_Å": {"K–N": 3.27}, "lowest_mixture_of_other_formulas": [{"formula": "K3La2(NO3)9", "space_group": "P4_132", "share_of_atoms": 0.707, "formation_energy_eV_per_atom": -1.087, "structure_is_from": "the Materials Project"}, {"formula": "H2O", "space_group": "Cmc2_1", "share_of_atoms": 0.207, "formation_energy_eV_per_atom": -1.045, "structure_is_from": "the Materials Project"}, {"formula": "KNO3", "space_group": "Pnma", "share_of_atoms": 0.086, "formation_energy_eV_per_atom": -1.059, "structure_is_from": "the Materials Project"}], "energy_above_that_mixture_meV_per_atom": 0}, "notes_on_the_results": {"notes": ["Through its 12 O, La shares edges with 5 N. Through its 3 O, each N shares an edge with 1 La. That count leaves out K.", "The formation energy is relative to bcc K, double hcp La, N₂ molecules, H₂ molecules and O₂ molecules.", "The relaxed crystal is itself among the listed phases, one from the Materials Project, and the Materials Project or the COD lists a sample in its space group.", "No moments survive from a start with parallel spins.", "The band gap is direct, at a point near k = (0.29, 0, 0). The valence bands are as high at Γ, to within 0.01 eV. Here k is in the reciprocal axes of the conventional cell."]}, "run_times": {"relaxation_and_ground_state": ["The learned potential PET-MAD, first guess at the structure, which DFT may not use (58 atoms): 22 s on 4 vCPUs (AMD EPYC).", "r²SCAN single point, 2 runs (58 atoms): 16 s (16 k-points, spin-polarised) and 29 s (63 k-points) on 16 vCPUs (AMD EPYC).", "r²SCAN relaxation (58 atoms, 16 k-points, 6 steps): 15 s on 16 vCPUs (AMD EPYC).", "r²SCAN single point with band energies, 2 runs (58 atoms, 16 k-points): 23 s (bands at 12 k-points) and 41 s (bands at 42 k-points) on 16 vCPUs (AMD EPYC).", "Together these used 35 vCPU-minutes."]}}